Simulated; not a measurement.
{"formula": "Na2CuF5", "space_group": "Imm2", "property": "refractive index and optical absorption", "method": {"name": "r²SCAN by independent particles, moved to HSE06's gap, without excitons, local fields, phonons or spin–orbit coupling", "program": "dft", "known_error": "We have no test on magnets, and in our tests on 54 other crystals with direct gaps over 1.2 eV, it missed the refractive index measured below the gap by 3% on average."}, "notes": ["The onsets share the error of HSE06's gap. In our tests on 44 magnetic insulators of 3d metals, HSE06 missed the measured gap, mostly an edge of absorption, by 0.7 eV on average, and was usually too wide.", "The remaining notes are on the crystal's structure and ground state.", "r²SCAN can choose the wrong magnetic order, or give one to a crystal that really has none."], "caution": "Some of these results are doubtful; see the notes after them.", "structure": {"cell": {"a": 3.787, "b": 8.217, "c": 7.525}, "sites": [["Na", "4d", 0, 0.2691, 0], ["Cu", "2a", 0, 0, 0.2956], ["F", "2a", 0, 0, 0.0496], ["F", "2a", 0, 0, 0.5433], ["F", "2b", 0, 0.5, 0.8053], ["F", "4d", 0, 0.2283, 0.3031]], "relaxed_in": "r²SCAN", "starting_structure": "a calculated one from the Alexandria database"}, "values": {"refractive_index_at_long_wavelengths": 1.5, "electronic_permittivity": 2.26, "refractive_index_at_589_nm": 1.55, "refractive_index_at_589_nm_by_polarisation": {"along a": 1.66, "along b": 1.48, "along c": 1.49}, "birefringence_at_long_wavelengths": 0.137, "birefringence_at_589_nm": 0.184, "abbe_number": 15, "onset_of_direct_absorption_at_1_per_μm_eV": 3.55, "onset_above_band_gap_eV": 0.02, "onset_of_direct_absorption_at_10_per_μm_eV": 4.32, "direct_absorption_at_589_nm_per_μm": 0, "efficiency_of_an_ideal_solar_cell_0.5_μm_thick_by_direct_absorption_percent": 0.8}, "ground_state": {"method": "r²SCAN", "program": "dft", "energy_above_hull_meV_per_atom": 60, "magnetic_order": "antiferromagnetic"}, "notes_on_the_results": {"notes": ["Every transition is moved up by 2.25 eV, which makes the least direct gap 3.53 eV, as in HSE06. That is also its band gap.", "The transition across r²SCAN's least direct gap is weak: its Kane energy 2|p|²/m is 0.02 eV, as a mean over polarisations (0.06 along a, 0.00 along b and 0.00 along c). No transition at that point up to 3.0 eV higher has a mean Kane energy of 1 eV.", "Some polarisation reaches 1 per μm at 3.53 eV, but from 3.84 to 4.28 eV none does, and only at 4.42 eV do they all. By axis, it is first reached at 3.53 eV along a, 4.38 eV along b and 4.42 eV along c. In between, the strongest absorption falls back to 0.00 per μm, at 4.12 eV.", "Up to 11 eV, the mean ε₂, smoothed by 0.1 eV, has 5 peaks, of which the lowest in energy and the most prominent are 3.8 at 4.5 eV, 3.6 at 5.8 eV, 2.7 at 6.5 eV and 1.5 at 7.2 eV.", "The shift exceeds the gap that it corrects, so the strength of the absorption near the edge is uncertain. Where that absorption is strong, the index is uncertain too, even at long wavelengths. In a magnet one shift for all transitions is crude, and those within an ion's own shell, which colour many such crystals, are missing.", "The order of its spins splits polarisations that the given structure makes alike, so the spread of the onsets is unsure, and the birefringence may owe something to that order.", "A weaker band lies below the main absorption, and the onset at 1 per μm may be either's.", "The remaining notes are on the crystal's structure and ground state.", "Started from a learned potential's guess instead, DFT relaxes the crystal into another form, with space group Immm and 14.41 Å³ per atom, which is 11 meV per atom lower, and which the energy above the hull doesn't count.", "Without a U, the gap in r²SCAN of a compound with moments on an open d shell can be several times too narrow."]}, "run_times": {"this_property": ["HSE06 single point with band energies (16 atoms, 32 k-points, bands at 2 k-points, spin-polarised): 29 s on 16 vCPUs (AMD EPYC).", "r²SCAN single point with independent-particle optics (16 atoms, 175 k-points, 122 bands, k·p interpolation between the k-points, spin-polarised): 94 s on 16 vCPUs (Intel Xeon).", "r²SCAN single point with independent-particle optics (16 atoms, 175 k-points, 1 k-point for the optics, 22 empty bands, spin-polarised): 57 s on 16 vCPUs (Intel Xeon).", "Together these used 48 vCPU-minutes."]}}